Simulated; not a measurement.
{"formula": "Tl3InNp2Se6", "space_group": "C2/m", "property": "magnetic ground state among collinear orders", "method": {"name": "r²SCAN+rVV10", "program": "dft", "known_error": "On compounds of Ce, Yb and the actinides in our tests, it told rightly whether a magnet has a net moment or is an antiferromagnet in 29 of 41, and gave moments to 30 of 43 that have no magnetic order."}, "notes": ["The moments are spins alone, and a site's is that within a sphere whose radius is about 0.4 of its atom's shortest bond.", "A label such as Se2 counts that element's sites, in the structure's order.", "The values with spin–orbit coupling rest on a further run, with no atom moved and the spins started along c. All the others leave it out. A small change in an actinide's spin doesn't show that the coupling matters little.", "The polarisation is averaged over about 0.1 eV.", "A partly filled 5f shell has several states in r²SCAN, and a calculation can end in one that is up to 0.1 eV per atom above the lowest, with another gap and another ranking of the magnetic orders.", "The moments on neptunium are the spins alone, without the orbital moment, which opposes the spin and is usually as large or larger. The real moments on neptunium, and their order, may be quite different, or they may vanish.", "r²SCAN+rVV10 can give a metal moments that are too large, or that the real one lacks, and can choose the wrong order."], "caution": "Some of these results are doubtful; see the notes after them.", "values": {"magnetic_order": "ferromagnetic", "kind_of_order_is_decided_in_this_method": false, "net_moment_μB_per_formula_unit": 8.0, "magnetisation_T": 0.27, "site_moments_μB": {"In": 0.03, "Np": 3.7, "Se2": -0.03}, "spin_polarisation_at_fermi_level_percent": 100, "whole_band_gap_of_the_insulating_spin_eV": 0.91, "with_spin_orbit": {"sizes_of_spin_moments_μB": {"Np": 3.54}, "net_spin_moment_μB_per_formula_unit": 7.75}, "without_it_on_the_same_k_points": {"sizes_of_spin_moments_μB": {"Np": 3.7}, "net_spin_moment_μB_per_formula_unit": 8.0}, "list_of_orders": [{"order": "parallel spins", "energy_meV_per_magnetic_atom": 0}, {"order": "spins opposed in none of the Np–Np pairs at 4.17 Å, none at 4.22 Å and all at 8.00 Å", "energy_meV_per_magnetic_atom": 0.1}, {"order": "spins opposed in none of the Np–Np pairs at 4.17 Å, half at 4.22 Å and half at 8.00 Å", "energy_meV_per_magnetic_atom": 4.9}, {"order": "spins opposed in all of the Np–Np pairs at 4.17 Å, none at 4.22 Å and none at 8.00 Å", "energy_meV_per_magnetic_atom": 7.2}]}, "structure": {"cell": {"a": 7.293, "b": 12.612, "c": 8, "beta": 107.82}, "sites": [["Tl", "2a", 0, 0, 0], ["Tl", "4g", 0, 0.3277, 0], ["In", "2d", 0, 0.5, 0.5], ["Np", "4h", 0, 0.1655, 0.5], ["Se", "4i", 0.25, 0, 0.7121], ["Se", "8j", 0.2272, 0.3406, 0.7037]], "relaxed_in": "r²SCAN+rVV10", "starting_structure": "a calculated one from the Alexandria database"}, "ground_state": {"method": "r²SCAN+rVV10", "program": "dft", "energy_above_hull_meV_per_atom": 41}, "notes_on_the_results": {"notes": ["By their coarse meshes of k-points, the list's energies can be several meV off.", "The magnetic order is undecided, since the lowest states are too close to rank with confidence. One of them has opposed spins and no net moment, and the values are for another.", "No state is clearly lower than this one, of those found from 11 collinear starts. The list's distances and energies, per Np, are from rougher runs with fewer k-points, on the structure relaxed from parallel spins. With the full k-points, and relaxed only where that promised a gain, the best other state lies 0.1 meV per Np lower. That is so slight that parallel spins are shown by convention. The list leaves out further states, from +7.2 up.", "It is a half-metal, with its gap in the minority spin. r²SCAN puts the filled 5f levels of neptunium too high and the empty ones too low, which can close a gap, and then makes its magnetic order and spin polarisation unreliable.", "The ground state's bands, in r²SCAN+rVV10, touch or overlap only slightly, and that functional can close a real gap.", "Spin–orbit coupling takes the ground state's density of states at the Fermi level from 0.04 to 0.10 per eV per atom."]}}